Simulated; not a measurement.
{"formula": "C8H9F8N4NiSb", "space_group": "P4/nmm", "property": "altermagnetism and spin splitting", "method": {"name": "r²SCAN+rVV10", "program": "dft", "known_error": "Its classing of a given order agreed with a second analysis for all 137 antiferromagnets in our tests, so it is as sure as the calculated order and structure."}, "notes": ["The values leave out spin–orbit coupling.", "The remaining notes are on the crystal's structure and ground state.", "Without a U, the gap in r²SCAN+rVV10 of a compound with moments on an open d shell can be several times too narrow.", "r²SCAN+rVV10 can choose the wrong magnetic order, or give one to a crystal that really has none."], "structure": {"origin_choice": 2, "cell": {"a": 9.774, "c": 6.394}, "sites": [["Ni", "2a", 0.75, 0.25, 0], ["Sb", "2c", 0.25, 0.25, 0.4042], ["C", "16k", 0.0254, 0.5747, 0.1702], ["N", "8g", 0.1003, 0.8997, 0], ["H", "2b", 0.75, 0.25, 0.5], ["H", "16k", 0.0463, 0.6338, 0.3092], ["F", "2c", 0.25, 0.25, 0.1102], ["F", "2c", 0.25, 0.25, 0.699], ["F", "4f", 0.75, 0.25, 0.3227], ["F", "8i", 0.25, 0.0554, 0.4073]], "relaxed_in": "r²SCAN+rVV10", "starting_structure": "a measured one from the Crystallography Open Database"}, "values": {"is_altermagnet": false, "largest_spin_moment_within_a_sphere_μB": 1.66}, "ground_state": {"method": "r²SCAN+rVV10", "program": "dft", "energy_above_hull_meV_per_atom": 199, "magnetic_order": "antiferromagnetic"}, "notes_on_the_results": {"notes": ["In the calculated order, spins are opposed in all of the Ni–Ni pairs at 6.39 Å and in all at 6.91 Å. The real crystal's pattern can be another.", "It isn't an altermagnet, since a translation takes one spin's atoms to the other's, which makes the two spins' bands the same at every k-point. None of the orders that were searched is one."]}}